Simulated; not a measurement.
{"material": "amorphous La₀.₇Zr₀.₃O₁.₆₅ on Si₃Ge", "family": "amorphous insulators on silicon, germanium and other cubic channels", "design": {"channel": "Si3Ge", "host": "La", "guest": "Zr", "share": 0.3, "nitrogen": 0}, "what": "one periodic stack of amorphous La₀.₇Zr₀.₃O₁.₆₅ and Si₃Ge(001), with two interfaces", "formula": "La28Zr12Ge24O82Si64", "method": "A stack is periodic, with two abrupt interfaces on Si₃Ge(001), and has no native oxide, interlayer, hydrogen or fixed charge. The insulator has just enough extra anions to take the electrons of the faces' cut bonds. The channel is an unstrained, ordered cell of eight atoms, and not a random alloy. The insulator was melted and quenched between the faces by the learned potential PET-MAD, with every mass set to 25 u, under restraints that keep the channel whole, its back bonds free of anions, the anions apart and the film unpolarised. Then r²SCAN relaxed it for up to about eight steps at one k-point, with the channel's inner planes held, and lined up the two sides by the potentials at their atoms. The insulator's edges are medians over 6 cells of the glass alone, which PET-MAD quenched and r²SCAN relaxed. They are from PBE0 with 1/ε∞ of exact exchange, in one snapshot of PET-MAD's zero-point and 300 K vibrations. The channel's edges are HSE06's at r²SCAN's lattice, with the valence edge raised as spin–orbit coupling raises r²SCAN's. The code is our DFT code, but for the channel's lattice and spin–orbit shift and the glass's ε∞, which are VASP's.", "check_against_measurements": {"summary": "This method failed its check, against internal photoemission from one group on 12 channels and photoemission from seven groups on silicon. Between channels, a change in the insulator's conduction edge over the channel's valence edge was 0.68 eV off (root mean square), where 0.5 was allowed and predicting no change gives 0.70. A change of insulator was 0.69 eV off for electrons, against 0.64, and 0.87 for holes, against 0.92. Without silica, both were about twice as far off as predicting no change. Against internal photoemission, the conduction edges of insulators other than silica lay 0.5 eV too low on silicon, on average, and 0.5 eV too high on germanium. Barriers for holes were 0.7 eV too high on average, and Al₂O₃'s and HfO₂'s on silicon 0.9 to 2.3 eV too high. Nine of the alloy channels weren't compared, SiGe among them. The channel's gap, which the barrier for electrons subtracts, is unchecked, as are the density, the permittivity and the bonds.", "properties": {}}, "caveats": ["The potential feels no long-range field, and it sets where the ions near the interface end up, and so the interface's dipole. Melting eight pairs again in r²SCAN moved their mean barriers by up to 0.7 eV, and the standard errors leave that out.", "A stack has a gap if r²SCAN gives it over 0.3 eV at its one k-point. The others are averaged in, and the mean is unsound if they are the majority.", "By our own rule, a cell is partly crystallised if its cations' strongest Bragg peak is over half a perfect crystal's. Glassy ones have 0.15 to 0.4 of it, and some lie between.", "The hybrid's gaps of these glasses can miss those of real films by about 2 eV either way. Silica's is 9.9 eV against a measured 8.9 (Afanas'ev and Stesmans, 2000)."], "against_photoemission": "This very pair wasn't compared. In the check's AlLaO₃ on Si, the insulator's conduction edge over the channel's valence edge is within 0.1 eV of one group's measured value, and the barrier for holes is 0.36 eV above what follows from that group's gap of the insulator. In the check's LaLuO₃ on Si, the insulator's conduction edge over the channel's valence edge is 0.12 eV below one group's measured value, and the barrier for holes is 0.21 eV above what follows from that group's gap of the insulator. In the check's LaScO₃ on Si, the insulator's conduction edge over the channel's valence edge is 0.18 eV below one group's measured value, and the barrier for holes is within 0.1 eV of what follows from that group's gap of the insulator. This design may miss by another amount.", "this_stack": {"electron_barrier_ev": 2.185, "hole_barrier_ev": 2.367, "r2scan_gap_at_one_k_point_ev": 1.062}, "mean_of_all_stacks": {"electron_barrier_ev": 2.028, "hole_barrier_ev": 2.525, "percent_with_a_gap": 90.0}, "partly_crystallised": false, "strongest_bragg_peak_of_the_cations": 0.251, "mean_atom_of_the_channel_faces": {"bonds_to_insulator_anions": 2.0, "bonds_to_insulator_cations": 0.0, "bonds_along_the_face": 0.0, "share_with_under_four_bonds": 0.0}, "largest_force_left_ev_angstrom": 0.028, "quench_ps": 13.8, "structure_from_learned_potential": {"lattice_angstrom": [[10.99, 0.0, 0.0], [0.0, 10.99, 0.0], [0.0, 0.0, 30.981]], "sites_fractional": [["Si", 0.0341, 0.0332, 0.4466], ["Si", 0.2376, 0.2498, 0.4384], ["Si", 0.9784, 0.485, 0.4479], ["Si", 0.2802, 0.7771, 0.4431], ["Si", 0.483, 0.9836, 0.4461], ["Si", 0.7751, 0.2743, 0.4473], ["Si", 0.5274, 0.535, 0.4449], ["Si", 0.7379, 0.7349, 0.4426], ["Ge", 0.1183, 0.3853, 0.3988], ["Si", 0.383, 0.131, 0.4009], ["Ge", 0.127, 0.8783, 0.4024], ["Si", 0.3853, 0.6355, 0.3994], ["Ge", 0.6273, 0.378, 0.403], ["Si", 0.8812, 0.1303, 0.403], ["Ge", 0.6235, 0.8752, 0.4005], ["Si", 0.8778, 0.6253, 0.4011], ["Si", 0.9991, 0.2514, 0.3548], ["Ge", 0.2537, 0.0041, 0.3554], ["Si", 0.0013, 0.7512, 0.3568], ["Ge", 0.2551, 0.5067, 0.3556], ["Si", 0.5041, 0.2533, 0.356], ["Ge", 0.7541, 0.0042, 0.3568], ["Si", 0.5031, 0.754, 0.3533], ["Ge", 0.7533, 0.5019, 0.355], ["Si", 0.1236, 0.1264, 0.3104], ["Si", 0.3764, 0.3736, 0.3104], ["Si", 0.1236, 0.6264, 0.3104], ["Si", 0.3764, 0.8736, 0.3104], ["Si", 0.6236, 0.1264, 0.3104], ["Si", 0.8764, 0.3736, 0.3104], ["Si", 0.6236, 0.6264, 0.3104], ["Si", 0.8764, 0.8736, 0.3104], ["Si", 0.9986, 0.0014, 0.267], ["Si", 0.2514, 0.2486, 0.267], ["Si", 0.9986, 0.5014, 0.267], ["Si", 0.2514, 0.7486, 0.267], ["Si", 0.4986, 0.0014, 0.267], ["Si", 0.7514, 0.2486, 0.267], ["Si", 0.4986, 0.5014, 0.267], ["Si", 0.7514, 0.7486, 0.267], ["Ge", 0.1236, 0.3736, 0.2227], ["Si", 0.3764, 0.1264, 0.2227], ["Ge", 0.1236, 0.8736, 0.2227], ["Si", 0.3764, 0.6264, 0.2227], ["Ge", 0.6236, 0.3736, 0.2227], ["Si", 0.8764, 0.1264, 0.2227], ["Ge", 0.6236, 0.8736, 0.2227], ["Si", 0.8764, 0.6264, 0.2227], ["Si", 0.9986, 0.2486, 0.1774], ["Ge", 0.2514, 0.0014, 0.1774], ["Si", 0.9986, 0.7486, 0.1774], ["Ge", 0.2514, 0.5014, 0.1774], ["Si", 0.4986, 0.2486, 0.1774], ["Ge", 0.7514, 0.0014, 0.1774], ["Si", 0.4986, 0.7486, 0.1774], ["Ge", 0.7514, 0.5014, 0.1774], ["Si", 0.1236, 0.1264, 0.133], ["Si", 0.3764, 0.3736, 0.133], ["Si", 0.1236, 0.6264, 0.133], ["Si", 0.3764, 0.8736, 0.133], ["Si", 0.6236, 0.1264, 0.133], ["Si", 0.8764, 0.3736, 0.133], ["Si", 0.6236, 0.6264, 0.133], ["Si", 0.8764, 0.8736, 0.133], ["Si", 0.0034, 0.9928, 0.09], ["Si", 0.2533, 0.2473, 0.0915], ["Si", 0.002, 0.498, 0.0889], ["Si", 0.2509, 0.7481, 0.0887], ["Si", 0.5022, 0.997, 0.0882], ["Si", 0.758, 0.2418, 0.0886], ["Si", 0.5065, 0.4953, 0.0901], ["Si", 0.7516, 0.7483, 0.089], ["Ge", 0.125, 0.3627, 0.0457], ["Si", 0.3747, 0.1251, 0.0474], ["Ge", 0.1154, 0.8612, 0.0427], ["Si", 0.3847, 0.6247, 0.048], ["Ge", 0.6318, 0.3649, 0.0445], ["Si", 0.8863, 0.1146, 0.0446], ["Ge", 0.6232, 0.8662, 0.0411], ["Si", 0.8841, 0.6296, 0.0458], ["Si", 0.0308, 0.2132, 0.0007], ["Ge", 0.2355, 0.0078, 0.0041], ["Si", 0.9792, 0.7527, 0.9931], ["Ge", 0.2729, 0.4836, 0.0049], ["Si", 0.4805, 0.2599, 0.003], ["Ge", 0.7788, 0.9723, 0.9976], ["Si", 0.5206, 0.7111, 0.998], ["Ge", 0.7545, 0.5139, 0.0005], ["O", 0.9978, 0.011, 0.4966], ["O", 0.7413, 0.4213, 0.7321], ["O", 0.4583, 0.7226, 0.7049], ["La", 0.4763, 0.2481, 0.5139], ["O", 0.1068, 0.2791, 0.8819], ["O", 0.0045, 0.3487, 0.7727], ["Zr", 0.9884, 0.5402, 0.5624], ["La", 0.7503, 0.2553, 0.9391], ["O", 0.4636, 0.7373, 0.9509], ["La", 0.6221, 0.5801, 0.5505], ["Zr", 0.6342, 0.1092, 0.6351], ["O", 0.8744, 0.8495, 0.9775], ["La", 0.8113, 0.6911, 0.8816], ["La", 0.4163, 0.5913, 0.647], ["O", 0.2421, 0.5376, 0.9519], ["O", 0.731, 0.0334, 0.9479], ["O", 0.7464, 0.2688, 0.6286], ["La", 0.6685, 0.4248, 0.8206], ["Zr", 0.0742, 0.7466, 0.6944], ["La", 0.811, 0.483, 0.6581], ["O", 0.8917, 0.9061, 0.574], ["O", 0.683, 0.982, 0.7807], ["O", 0.1269, 0.6602, 0.5655], ["La", 0.6383, 0.6738, 0.7473], ["O", 0.7461, 0.8215, 0.7064], ["La", 0.984, 0.5828, 0.7868], ["O", 0.5768, 0.3689, 0.5593], ["O", 0.1778, 0.1748, 0.6708], ["O", 0.6371, 0.6312, 0.4624], ["O", 0.5732, 0.0769, 0.8686], ["O", 0.0977, 0.4036, 0.5736], ["Zr", 0.0774, 0.8698, 0.8255], ["O", 0.3053, 0.9221, 0.9638], ["La", 0.1824, 0.0942, 0.7513], ["O", 0.3168, 0.9492, 0.6107], ["O", 0.3107, 0.1527, 0.8293], ["O", 0.9362, 0.4527, 0.857], ["O", 0.7899, 0.0177, 0.6524], ["O", 0.7742, 0.6249, 0.8055], ["O", 0.9639, 0.2917, 0.964], ["O", 0.5313, 0.0273, 0.4934], ["O", 0.9087, 0.6244, 0.6131], ["O", 0.378, 0.8827, 0.4595], ["O", 0.8585, 0.193, 0.8821], ["O", 0.453, 0.1454, 0.651], ["Zr", 0.4647, 0.2294, 0.8717], ["Zr", 0.2832, 0.1309, 0.6192], ["La", 0.0419, 0.4564, 0.9233], ["O", 0.5047, 0.5354, 0.7881], ["O", 0.4216, 0.657, 0.5688], ["O", 0.1302, 0.1195, 0.9794], ["Zr", 0.9662, 0.2689, 0.8365], ["O", 0.8998, 0.8543, 0.8434], ["La", 0.7871, 0.9842, 0.5198], ["O", 0.0526, 0.7797, 0.762], ["O", 0.2712, 0.2942, 0.7502], ["O", 0.5046, 0.2819, 0.8079], ["O", 0.7197, 0.2274, 0.4933], ["O", 0.3708, 0.6265, 0.8702], ["O", 0.3934, 0.3743, 0.9876], ["O", 0.1945, 0.5437, 0.7671], ["La", 0.0895, 0.8659, 0.5796], ["La", 0.3248, 0.426, 0.8099], ["O", 0.8804, 0.3753, 0.46], ["O", 0.1426, 0.9398, 0.8837], ["La", 0.4592, 0.9986, 0.8053], ["O", 0.1115, 0.7047, 0.8477], ["O", 0.9526, 0.3275, 0.682], ["O", 0.9707, 0.5906, 0.7085], ["O", 0.4984, 0.7884, 0.7918], ["La", 0.961, 0.1431, 0.6407], ["O", 0.8139, 0.4574, 0.5585], ["Zr", 0.7633, 0.9986, 0.7232], ["O", 0.9188, 0.0993, 0.7264], ["Zr", 0.7486, 0.2846, 0.5626], ["O", 0.6545, 0.7957, 0.5571], ["O", 0.033, 0.5265, 0.4942], ["O", 0.1165, 0.0857, 0.5902], ["Zr", 0.5159, 0.7287, 0.8531], ["O", 0.6384, 0.595, 0.6331], ["O", 0.3189, 0.2153, 0.5639], ["La", 0.4775, 0.8831, 0.5599], ["O", 0.359, 0.3758, 0.8815], ["O", 0.4713, 0.489, 0.4907], ["O", 0.6077, 0.3405, 0.8909], ["O", 0.3944, 0.0657, 0.7375], ["O", 0.8142, 0.4863, 0.9479], ["La", 0.4125, 0.9225, 0.6813], ["O", 0.2115, 0.6321, 0.6783], ["La", 0.2694, 0.5499, 0.5247], ["Zr", 0.8614, 0.2823, 0.7397], ["O", 0.2447, 0.9173, 0.796], ["O", 0.6225, 0.6065, 0.9859], ["O", 0.9058, 0.1918, 0.5627], ["O", 0.3511, 0.124, 0.9112], ["O", 0.5719, 0.9273, 0.6281], ["O", 0.3708, 0.4134, 0.6767], ["O", 0.0545, 0.0997, 0.8211], ["La", 0.4715, 0.5035, 0.9225], ["O", 0.0098, 0.8536, 0.6489], ["O", 0.1402, 0.1416, 0.4548], ["O", 0.6236, 0.5883, 0.8766], ["O", 0.4108, 0.87, 0.8741], ["O", 0.5438, 0.1949, 0.9627], ["La", 0.1596, 0.4213, 0.7018], ["O", 0.2366, 0.7182, 0.4876], ["O", 0.6602, 0.8324, 0.8784], ["O", 0.6386, 0.1172, 0.569], ["O", 0.6536, 0.1393, 0.706], ["O", 0.8025, 0.2414, 0.8008], ["O", 0.2747, 0.3153, 0.484], ["La", 0.2978, 0.7283, 0.7608], ["La", 0.4676, 0.265, 0.7203], ["La", 0.2426, 0.7622, 0.9124], ["O", 0.0276, 0.684, 0.9503], ["La", 0.7729, 0.8079, 0.6266], ["O", 0.8035, 0.8065, 0.4805], ["Zr", 0.1967, 0.1157, 0.8771], ["La", 0.7718, 0.0185, 0.8482], ["O", 0.223, 0.8702, 0.7075], ["La", 0.505, 0.9706, 0.9317], ["La", 0.1, 0.2188, 0.5331]]}, "structure_after_r2scan": {"lattice_angstrom": [[10.99, 0.0, 0.0], [0.0, 10.99, 0.0], [0.0, 0.0, 30.981]], "sites_fractional": [["Si", 0.0253, 0.0357, 0.4449], ["Si", 0.2323, 0.2482, 0.4377], ["Si", 0.9746, 0.4832, 0.4458], ["Si", 0.276, 0.7753, 0.4405], ["Si", 0.4762, 0.9834, 0.4449], ["Si", 0.7692, 0.2749, 0.4455], ["Si", 0.5212, 0.5364, 0.4438], ["Si", 0.7334, 0.7349, 0.4418], ["Ge", 0.1168, 0.385, 0.3977], ["Si", 0.3795, 0.1321, 0.4003], ["Ge", 0.1201, 0.8782, 0.4025], ["Si", 0.3832, 0.6366, 0.3975], ["Ge", 0.6221, 0.3798, 0.4024], ["Si", 0.8761, 0.1322, 0.4012], ["Ge", 0.6197, 0.8763, 0.4002], ["Si", 0.8745, 0.6263, 0.4006], ["Si", 0.9979, 0.2512, 0.3539], ["Ge", 0.251, 0.0024, 0.3554], ["Si", 0.9994, 0.7501, 0.356], ["Ge", 0.2547, 0.506, 0.3546], ["Si", 0.5024, 0.2525, 0.3554], ["Ge", 0.7523, 0.003, 0.3559], ["Si", 0.5029, 0.7541, 0.3523], ["Ge", 0.7519, 0.5015, 0.3546], ["Si", 0.1236, 0.1264, 0.3104], ["Si", 0.3764, 0.3736, 0.3104], ["Si", 0.1236, 0.6264, 0.3104], ["Si", 0.3764, 0.8736, 0.3104], ["Si", 0.6236, 0.1264, 0.3104], ["Si", 0.8764, 0.3736, 0.3104], ["Si", 0.6236, 0.6264, 0.3104], ["Si", 0.8764, 0.8736, 0.3104], ["Si", 0.9986, 0.0014, 0.267], ["Si", 0.2514, 0.2486, 0.267], ["Si", 0.9986, 0.5014, 0.267], ["Si", 0.2514, 0.7486, 0.267], ["Si", 0.4986, 0.0014, 0.267], ["Si", 0.7514, 0.2486, 0.267], ["Si", 0.4986, 0.5014, 0.267], ["Si", 0.7514, 0.7486, 0.267], ["Ge", 0.1236, 0.3736, 0.2227], ["Si", 0.3764, 0.1264, 0.2227], ["Ge", 0.1236, 0.8736, 0.2227], ["Si", 0.3764, 0.6264, 0.2227], ["Ge", 0.6236, 0.3736, 0.2227], ["Si", 0.8764, 0.1264, 0.2227], ["Ge", 0.6236, 0.8736, 0.2227], ["Si", 0.8764, 0.6264, 0.2227], ["Si", 0.9986, 0.2486, 0.1774], ["Ge", 0.2514, 0.0014, 0.1774], ["Si", 0.9986, 0.7486, 0.1774], ["Ge", 0.2514, 0.5014, 0.1774], ["Si", 0.4986, 0.2486, 0.1774], ["Ge", 0.7514, 0.0014, 0.1774], ["Si", 0.4986, 0.7486, 0.1774], ["Ge", 0.7514, 0.5014, 0.1774], ["Si", 0.1236, 0.1264, 0.133], ["Si", 0.3764, 0.3736, 0.133], ["Si", 0.1236, 0.6264, 0.133], ["Si", 0.3764, 0.8736, 0.133], ["Si", 0.6236, 0.1264, 0.133], ["Si", 0.8764, 0.3736, 0.133], ["Si", 0.6236, 0.6264, 0.133], ["Si", 0.8764, 0.8736, 0.133], ["Si", 0.0017, 0.9932, 0.09], ["Si", 0.2507, 0.2492, 0.0916], ["Si", 0.0004, 0.4989, 0.0892], ["Si", 0.2493, 0.7491, 0.0886], ["Si", 0.5, 0.9987, 0.0885], ["Si", 0.7555, 0.2436, 0.0885], ["Si", 0.5049, 0.4961, 0.0902], ["Si", 0.7492, 0.7507, 0.0892], ["Ge", 0.1201, 0.3632, 0.0457], ["Si", 0.3705, 0.125, 0.0478], ["Ge", 0.1133, 0.8622, 0.0422], ["Si", 0.3808, 0.6234, 0.0481], ["Ge", 0.6266, 0.3651, 0.0441], ["Si", 0.8822, 0.1149, 0.0449], ["Ge", 0.619, 0.8686, 0.0414], ["Si", 0.8799, 0.6297, 0.0465], ["Si", 0.0251, 0.214, 0.0008], ["Ge", 0.2316, 0.0107, 0.0037], ["Si", 0.9722, 0.7541, 0.994], ["Ge", 0.2671, 0.4826, 0.0055], ["Si", 0.4738, 0.2591, 0.0031], ["Ge", 0.773, 0.9738, 0.9975], ["Si", 0.5161, 0.7139, 0.9992], ["Ge", 0.7469, 0.5162, 0.002], ["O", 0.9837, 0.017, 0.4943], ["O", 0.7199, 0.4272, 0.7316], ["O", 0.4439, 0.724, 0.7043], ["La", 0.4663, 0.2459, 0.5152], ["O", 0.0966, 0.2889, 0.8811], ["O", 0.9909, 0.3582, 0.7729], ["Zr", 0.9767, 0.5451, 0.5605], ["La", 0.7414, 0.255, 0.9393], ["O", 0.4564, 0.7423, 0.9528], ["La", 0.6104, 0.5856, 0.5501], ["Zr", 0.6177, 0.118, 0.6332], ["O", 0.8687, 0.8511, 0.9778], ["La", 0.7962, 0.7017, 0.8834], ["La", 0.4001, 0.596, 0.6471], ["O", 0.2307, 0.5383, 0.9535], ["O", 0.7231, 0.0312, 0.9477], ["O", 0.7337, 0.2775, 0.6265], ["La", 0.6585, 0.4329, 0.8231], ["Zr", 0.0565, 0.7507, 0.6968], ["La", 0.7958, 0.4899, 0.6577], ["O", 0.8789, 0.9077, 0.5738], ["O", 0.6688, 0.9979, 0.7797], ["O", 0.1122, 0.6676, 0.5614], ["La", 0.6278, 0.6805, 0.7466], ["O", 0.7205, 0.8331, 0.7057], ["La", 0.9714, 0.593, 0.7895], ["O", 0.5661, 0.3748, 0.5577], ["O", 0.1621, 0.181, 0.6706], ["O", 0.6324, 0.6309, 0.4606], ["O", 0.5631, 0.0838, 0.8682], ["O", 0.0881, 0.4093, 0.5708], ["Zr", 0.0665, 0.8778, 0.8273], ["O", 0.2987, 0.9257, 0.9629], ["La", 0.1695, 0.1016, 0.7522], ["O", 0.2993, 0.9493, 0.6115], ["O", 0.299, 0.1607, 0.8305], ["O", 0.924, 0.4605, 0.8574], ["O", 0.7734, 0.0268, 0.6509], ["O", 0.7593, 0.6329, 0.8061], ["O", 0.9569, 0.2891, 0.9636], ["O", 0.5222, 0.0266, 0.4925], ["O", 0.8958, 0.6266, 0.6114], ["O", 0.3706, 0.883, 0.4571], ["O", 0.8461, 0.2, 0.8812], ["O", 0.4369, 0.1512, 0.6497], ["Zr", 0.4536, 0.2358, 0.873], ["Zr", 0.2665, 0.1319, 0.6195], ["La", 0.0295, 0.4602, 0.9246], ["O", 0.49, 0.5612, 0.7967], ["O", 0.4085, 0.6591, 0.5688], ["O", 0.125, 0.1211, 0.9793], ["Zr", 0.9554, 0.2773, 0.8364], ["O", 0.8888, 0.86, 0.8442], ["La", 0.7746, 0.9844, 0.5198], ["O", 0.0388, 0.7886, 0.7635], ["O", 0.2569, 0.3013, 0.7519], ["O", 0.4907, 0.298, 0.8093], ["O", 0.7115, 0.2294, 0.4912], ["O", 0.3587, 0.6277, 0.8723], ["O", 0.3857, 0.3723, 0.9873], ["O", 0.182, 0.5523, 0.7686], ["La", 0.0757, 0.8656, 0.585], ["La", 0.3119, 0.4346, 0.8128], ["O", 0.8785, 0.3719, 0.4574], ["O", 0.1331, 0.9471, 0.8846], ["La", 0.4458, 0.0026, 0.8068], ["O", 0.1018, 0.7121, 0.8488], ["O", 0.9375, 0.3375, 0.682], ["O", 0.947, 0.6013, 0.7108], ["O", 0.487, 0.8001, 0.7891], ["La", 0.9456, 0.1508, 0.641], ["O", 0.8019, 0.4639, 0.5534], ["Zr", 0.7454, 0.0097, 0.7218], ["O", 0.8998, 0.112, 0.7255], ["Zr", 0.7386, 0.2912, 0.5606], ["O", 0.6402, 0.8033, 0.5557], ["O", 0.0275, 0.5253, 0.492], ["O", 0.1006, 0.0876, 0.5904], ["Zr", 0.5027, 0.7222, 0.8493], ["O", 0.6246, 0.6031, 0.6325], ["O", 0.3048, 0.2092, 0.5629], ["La", 0.4606, 0.8848, 0.56], ["O", 0.3469, 0.3798, 0.8838], ["O", 0.4611, 0.4927, 0.489], ["O", 0.5957, 0.3459, 0.893], ["O", 0.3806, 0.0719, 0.7377], ["O", 0.807, 0.4834, 0.9502], ["La", 0.402, 0.928, 0.6821], ["O", 0.1903, 0.6346, 0.6776], ["La", 0.2591, 0.548, 0.5247], ["Zr", 0.8466, 0.2932, 0.7399], ["O", 0.2303, 0.9256, 0.7961], ["O", 0.6192, 0.6118, 0.9855], ["O", 0.8935, 0.1954, 0.5613], ["O", 0.3415, 0.1273, 0.9115], ["O", 0.5562, 0.9361, 0.6266], ["O", 0.36, 0.4201, 0.6788], ["O", 0.0401, 0.106, 0.8216], ["La", 0.4618, 0.5091, 0.9244], ["O", 0.9851, 0.857, 0.6524], ["O", 0.1348, 0.1399, 0.4532], ["O", 0.6137, 0.5933, 0.8788], ["O", 0.3992, 0.8674, 0.8718], ["O", 0.536, 0.1927, 0.9628], ["La", 0.1454, 0.4264, 0.704], ["O", 0.235, 0.7102, 0.484], ["O", 0.644, 0.8362, 0.875], ["O", 0.624, 0.127, 0.567], ["O", 0.6344, 0.1468, 0.7035], ["O", 0.7894, 0.2536, 0.801], ["O", 0.2681, 0.3137, 0.4832], ["La", 0.2844, 0.7365, 0.7607], ["La", 0.4537, 0.2699, 0.7213], ["La", 0.2322, 0.7652, 0.9128], ["O", 0.0199, 0.6865, 0.9509], ["La", 0.7574, 0.8139, 0.6266], ["O", 0.7974, 0.8055, 0.4802], ["Zr", 0.1855, 0.1236, 0.8783], ["La", 0.7609, 0.0257, 0.8464], ["O", 0.2094, 0.8742, 0.7064], ["La", 0.4979, 0.9684, 0.9295], ["La", 0.0874, 0.2187, 0.5323]]}, "definitions": "The barrier for holes is the channel's valence edge less the insulator's, and that for electrons is the insulator's conduction edge less the channel's. By our own rule, the glass's valence edge passes over one filled level for every 20 anions, which in oxides usually puts it 0.2 to 0.7 eV under the highest, and with nitrogen can put it further. Its conduction edge passes over up to as many empty levels that are spread over fewer than ten atoms.", "run_times": ["r²SCAN and HSE06 on the channel's crystal in our DFT code (8 atoms): 120 s on 16 vCPUs (Intel Xeon).", "melt, quench and vibrations of the glass with PET-MAD, 6 runs (98 atoms): 1,840 to 1,894 s each on 4 vCPUs (AMD EPYC).", "r²SCAN relaxation of the glass in our DFT code, 6 runs (98 atoms): 285 to 915 s each on 16 vCPUs (AMD EPYC, Intel Xeon).", "levels of the glass in our DFT code, once with HSE06 and twice with dielectric-dependent PBE0, 6 runs (98 atoms): 290 to 583 s each on 16 vCPUs (AMD EPYC).", "melt and quench of the insulator on the channel with PET-MAD, 10 runs (210 atoms): 434 to 1,147 s each on 16 vCPUs (AMD EPYC, Intel Xeon).", "r²SCAN relaxation of the stack in our DFT code, 10 runs (210 atoms): 219 to 472 s each on 16 vCPUs (AMD EPYC, Intel Xeon)."]}